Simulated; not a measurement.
{"formula": "EuB6", "space_group": "Pm-3m", "property": "relaxed structure and ground state", "method": {"name": "PBE", "program": "VASP 6.6.1", "in_general": "The crystal is relaxed with density functional theory in VASP, a plane-wave PAW code, using PBE, a GGA functional, with spin. DFT starts from a learned potential's guess (PET-MAD or PET-OMat) where that lies near the starting structure, and from the starting structure too where the guess goes far. A few collinear magnetic orders are tried wherever a moment survives, and the relaxation keeps the starting symmetry unless such an order lowers it. All this is at 0 K, for perfectly ordered crystals, without zero-point energy, spin–orbit coupling, a Hubbard U or long-range dispersion forces. VASP gives the energies, forces and stresses, and our own optimiser moves the atoms and the cell, with the stress corrected for the finite cutoff."}, "notes": ["Eu's 4f electrons are in the valence. Functionals often place such levels poorly, and we haven't tested PBE on them."], "caution": "Some of these results are doubtful; see the notes after them.", "structure": {"cell": {"a": 4.154}, "sites": [["Eu", "1a", 0, 0, 0], ["B", "6f", 0.201, 0.5, 0.5]], "relaxed_in": "PBE", "starting_structure": "a measured one from the Crystallography Open Database", "before_relaxation": {"space_group": "Pm-3m", "cell": {"a": 4.19}, "sites": [["Eu", "1a", 0, 0, 0], ["B", "6f", 0.2043, 0.5, 0.5]]}}, "values": {"volume_Å3_per_atom": 10.24, "density_g_per_cm3": 5.02, "formation_energy_eV_per_atom": -0.484, "band_gap_eV": 0.0, "magnetic_order": "ferromagnetic", "net_spin_moment_μB_per_formula_unit": 6.83, "largest_atomic_spin_moment_μB": 6.66}, "measured": ["Measured at an unlisted temperature: a = 4.190 Å (Tarascon et al., Solid State Communications, 1981; COD 1008905). The relaxed volume is 2.6% smaller. In the measured cell, the relaxed fractional coordinates put every atom within 0.02 Å of its measured place."], "notes_on_the_results": {"notes": ["Relaxed EuB₆: space group Pm-3m, 7 atoms in the primitive cell, 10.24 Å³ per atom, 5.02 g/cm³", "Neighbours: Eu has 24 B at 3.05 Å. B has 5 B (1 at 1.67 and 4 at 1.76 Å) and 4 Eu at 3.05 Å.", "Formation energy: −0.484 eV per atom, from bcc Eu (space group Im-3m, antiferromagnetic in PBE) and α-rhombohedral B (space group R-3m).", "Magnetism: undecided, since the lowest states are too close to rank with confidence. One has opposed spins and no net moment, and the results here are for another, which is ferromagnetic, with a net moment of 6.83 μB per formula unit (μ₀M = 1.110 T). The moments within atomic spheres, whose radii are about 0.4 of each atom's shortest bond and so grow with it, are Eu 6.66 μB.", "This is the lowest state found from four collinear starts. On the structure relaxed from parallel spins, rougher runs with fewer k-points give the states these energies in meV per Eu, by the share of Eu–Eu pairs that are opposed: parallel, 0; 2/3 at 4.15 Å, +0.8; 1/3 at 4.15 Å, +1.7; all at 4.15 Å, +7.5. With the full k-points, and relaxed only where that promised a gain, the best other state lies 0.8 meV per Eu higher.", "Band gap (PBE): none, so it is a metal. The density of states at the Fermi level, averaged over about 0.1 eV, is 0.35 per eV per atom. Its spin polarisation is 86%, in favour of the majority spin."]}, "run_times": {"this_calculation": ["VASP, PBE single point, 9 runs (spin-polarised): from 16 s (7 atoms, 500 k-points, light settings) to 2.0 min (14 atoms, 432 k-points) on 16 vCPUs, summing to 6.1 min.", "The learned potential PET-OMat, finite-difference Hessian to precondition DFT's relaxation (7 atoms): 10 s on 4 vCPUs (AMD EPYC).", "VASP, PBE relaxation (7 atoms, 7×7×7 k-mesh, spin-polarised, 2 steps): 35 s on 16 vCPUs (AMD EPYC).", "VASP, PBE single point with band energies (7 atoms, 864 k-points, bands at 78 k-points, spin-polarised): 46 s on 16 vCPUs (AMD EPYC).", "Together these used 2.0 vCPU-hours."]}}